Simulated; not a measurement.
{"guest": "Rh", "face": "CoSi₂(111)", "about": "Rh in place of Si, from the face inwards. That bears on whether it gathers at the face of a growing film of CoSi2, or is buried in it. The face was cut from the crystal with a = 5.35 Å, with Si outermost. ", "method": "Plane-wave PAW DFT in VASP 6.6.1, with its usual datasets at 450 eV. rev-vdW-DF2 made the structures, from the proposals of the learned potential PET-MAD. RPBE, BEEF-vdW and r²SCAN+rVV10 are single points on those, with all lengths scaled to each one's own lattice. The face is an ideal one, in a small cell with no other defect, and energies are electronic unless they say otherwise. The slab is Co16Si32, 10.7 Å thick with its lowest 12 atoms held, in a cell of 0.50 nm² by 24.3 Å. Its k-mesh is 3×3 for structures and 5×5 for energies, which are extrapolated from a Gaussian smearing of 0.2 eV, and have a dipole correction. The slab's runs have no spin, and each state was tested for a magnet from one start in rev-vdW-DF2. Against rev-vdW-DF2's, lengths are +0.7% in RPBE, +0.2% in BEEF-vdW, -0.7% in r²SCAN+rVV10. The guest is counted from solid Rh, and the atom that it replaces from solid Si, which needn't be in equilibrium with this compound.", "search": "One Si atom was replaced in each of 4 of its planes. At each site, PET-MAD relaxed 32 starts up to 1.5 Å off the site, and DFT the lowest one or two that stayed within 2.4 Å of it and left the other atoms on theirs. Any structure in which whole planes of the film had slid was set aside, even if lower, since these values are for the unfaulted film. The guest may be lower between the atoms, on top of the face, or where a neighbour has filled the site, none of which is sought here, and nor is any barrier.", "known_errors": ["Our check against measurements, mostly quoted ones, had only lone atoms in pure metals, with no halogen and only two on a lattice site. It added the interstitials' zero-point energies. For the deepest H's energy against the enthalpy of solution in the bulk, in 14 cases (H), rev-vdW-DF2 was off by a mean 0.11 eV (24% of their mean size), and by 21% in the changes between them, which met our mark. The first figure is 42% in RPBE, 52% in BEEF-vdW and 23% in r²SCAN+rVV10. For the face's state against the deepest, beside the enthalpy of segregation, in 15 cases (C, S, Si and H), rev-vdW-DF2 was off by a mean 0.29 eV (23% of their mean size), and by 56% in the changes between them, which missed our mark. The first figure is 25% in RPBE, 25% in BEEF-vdW and 30% in r²SCAN+rVV10. Those on a lattice site were off by 0.70 eV (50%) and 0.75 eV (79%), against measurements that we had marked beforehand as weak.", "In random samples, the differences between a case's states and tops moved by a mean 0.01 eV (1% of their mean size) and at most 0.10 eV, in 174 cases, with two more k-points each way in rev-vdW-DF2. Lone atoms' formation energies then moved by a mean 0.01 eV (1% of their mean size) and at most 0.14 eV, in 171 cases. The Bader charges' grid wasn't tested.", "Our DFT code, a second code with its own datasets, differed on the energies between states and tops by a mean 0.02 eV (1% of their mean size) and at most 0.14 eV, in 122 cases, and in r²SCAN+rVV10 by a mean 0.02 eV (1% of their mean size) and at most 0.15 eV, in 122 cases. It didn't repeat the formation energies.", "On lattice sites, a larger slab moved those differences in rev-vdW-DF2 by a mean 0.11 eV (13% of their mean size) and at most 0.53 eV, in 18 cases, and the formation energies by a mean 0.09 eV (5% of their mean size) and at most 0.59 eV, in 20 cases.", "Between the atoms, a larger slab moved those differences in rev-vdW-DF2 by a mean 0.08 eV (4% of their mean size) and at most 0.37 eV, in 9 cases, and the formation energies by a mean 0.05 eV (4% of their mean size) and at most 0.20 eV, in 9 cases.", "With three times the starts, on the same potential, 1 of 119 states and 1 of 15 tops were new or over 0.05 eV lower."], "sites": [{"site_under_the_outermost_atoms_Å": 0.0, "the_guest_lies": "beside or over the vacancy, rather than in it", "formation_energy_eV": {"rev-vdW-DF2": 0.2, "RPBE": -0.12, "BEEF-vdW": -0.11, "r²SCAN+rVV10": 0.17, "range": "0.32 eV, 213% of their mean size", "signs": "differ"}, "energy_over_that_at_6.1_Å_eV": {"rev-vdW-DF2": -0.08, "RPBE": -0.35, "BEEF-vdW": -0.4, "r²SCAN+rVV10": -0.22, "range": "0.32 eV, 122% of their mean size", "signs": "agree"}, "in_rev-vdW-DF2": {"move_off_the_site_Å": 2.13, "height_over_the_clean_face's_outermost_atoms_Å": -2.13, "nearest_neighbours_Å": {"Si": [2.45, 2.45, 2.45, 2.47, 2.47, 2.47, 2.49], "Co": [2.6, 2.6, 2.6, 2.67, 2.67, 2.67]}, "bader_charge_e": -0.75, "largest_move_of_a_film_atom_Å": 0.38, "it_and_its_neighbours_Å": "Rh 0.00 0.00 -2.13; Si 0.00 2.31 -1.30; Si -2.00 -1.15 -1.30; Si 2.00 -1.15 -1.30; Si 1.99 1.15 -3.06; Si -1.99 1.15 -3.06; Si 0.00 -2.29 -3.06; Si 0.00 0.00 -4.62; Co -1.91 1.10 -0.75; Co 0.00 -2.21 -0.75; Co 1.91 1.10 -0.75; Co 0.00 2.18 -3.68; Co -1.89 -1.09 -3.68; Co 1.89 -1.09 -3.68"}}, {"site_under_the_outermost_atoms_Å": 1.5, "the_guest_lies": "in the site", "formation_energy_eV": {"rev-vdW-DF2": 0.57, "RPBE": 0.51, "BEEF-vdW": 0.59, "r²SCAN+rVV10": 0.69, "range": "0.18 eV, 31% of their mean size", "signs": "agree"}, "energy_over_that_at_6.1_Å_eV": {"rev-vdW-DF2": 0.3, "RPBE": 0.29, "BEEF-vdW": 0.29, "r²SCAN+rVV10": 0.29, "range": "0.01 eV, 3% of their mean size", "signs": "agree"}, "in_rev-vdW-DF2": {"move_off_the_site_Å": 0.07, "height_over_the_clean_face's_outermost_atoms_Å": -1.39, "nearest_neighbours_Å": {"Co": [2.35, 2.35, 2.35, 2.38], "Si": [2.59, 2.59, 2.59, 2.7, 2.7, 2.7]}, "bader_charge_e": -0.38, "largest_move_of_a_film_atom_Å": 0.06, "it_and_its_neighbours_Å": "Rh 0.00 0.00 -1.39; Co 1.93 -1.12 -0.66; Co -1.93 -1.12 -0.66; Co 0.00 2.23 -0.66; Co 0.00 0.00 -3.76; Si -1.90 1.10 -0.02; Si 1.90 1.10 -0.02; Si 0.00 -2.20 -0.02; Si 0.00 2.18 -2.97; Si -1.89 -1.09 -2.97; Si 1.89 -1.09 -2.97"}}, {"site_under_the_outermost_atoms_Å": 4.5, "the_guest_lies": "in the site", "formation_energy_eV": {"rev-vdW-DF2": 0.25, "RPBE": 0.2, "BEEF-vdW": 0.27, "r²SCAN+rVV10": 0.37, "range": "0.17 eV, 62% of their mean size", "signs": "agree"}, "energy_over_that_at_6.1_Å_eV": {"rev-vdW-DF2": -0.02, "RPBE": -0.02, "BEEF-vdW": -0.02, "r²SCAN+rVV10": -0.02, "range": "0.00 eV, of values near zero", "signs": "too near zero to tell"}, "in_rev-vdW-DF2": {"move_off_the_site_Å": 0.02, "height_over_the_clean_face's_outermost_atoms_Å": -4.52, "nearest_neighbours_Å": {"Co": [2.35, 2.35, 2.35, 2.36], "Si": [2.68, 2.68, 2.68, 2.7, 2.7, 2.7]}, "bader_charge_e": -0.33, "largest_move_of_a_film_atom_Å": 0.06, "it_and_its_neighbours_Å": "Rh 0.00 0.00 -4.52; Co -1.91 -1.10 -3.72; Co 0.00 2.21 -3.72; Co 1.91 -1.10 -3.72; Co 0.00 0.00 -6.88; Si 1.89 -1.09 -6.07; Si 0.00 2.18 -6.07; Si -1.89 -1.09 -6.07; Si 0.00 -2.19 -2.95; Si 1.90 1.10 -2.95; Si -1.90 1.10 -2.95"}}, {"site_under_the_outermost_atoms_Å": 6.1, "the_guest_lies": "in the site", "formation_energy_eV": {"rev-vdW-DF2": 0.27, "RPBE": 0.22, "BEEF-vdW": 0.29, "r²SCAN+rVV10": 0.4, "range": "0.18 eV, 61% of their mean size", "signs": "agree"}, "in_rev-vdW-DF2": {"move_off_the_site_Å": 0.03, "height_over_the_clean_face's_outermost_atoms_Å": -6.06, "nearest_neighbours_Å": {"Co": [2.35, 2.35, 2.35, 2.36], "Si": [2.67, 2.68, 2.68, 2.71, 2.71, 2.71]}, "bader_charge_e": -0.32, "largest_move_of_a_film_atom_Å": 0.09, "it_and_its_neighbours_Å": "Rh 0.00 0.00 -6.06; Co 0.00 -2.21 -6.86; Co 1.91 1.10 -6.86; Co -1.91 1.10 -6.86; Co 0.00 0.00 -3.69; Si -1.89 1.09 -4.51; Si 1.89 1.09 -4.51; Si 0.00 -2.18 -4.51; Si 1.90 -1.10 -7.65; Si 0.00 2.19 -7.65; Si -1.90 -1.10 -7.65"}}], "run_times": ["rev-vdW-DF2 single points on a crystal at several volumes in VASP, 3 runs (1 to 3 atoms): 361 to 395 s each on 16 vCPUs (AMD EPYC).", "RPBE single points on a crystal at several volumes in VASP, 3 runs (1 to 3 atoms): 23 to 37 s each on 16 vCPUs (AMD EPYC, Intel Xeon).", "BEEF-vdW single points on a crystal at several volumes in VASP, 3 runs (1 to 3 atoms): 242 to 445 s each on 16 vCPUs (AMD EPYC, Intel Xeon).", "r²SCAN+rVV10 single points on a crystal at several volumes in VASP, 3 runs (1 to 3 atoms): 82 to 367 s each on 16 vCPUs (AMD EPYC).", "a search with the learned potential PET-MAD, 5 runs (48 atoms): 42 to 81 s each on 16 vCPUs (AMD EPYC).", "rev-vdW-DF2 relaxation of a slab in VASP, with the learned potential PET-MAD choosing the steps, 7 runs (48 atoms): 275 to 415 s each on 16 vCPUs (AMD EPYC, Intel Xeon).", "rev-vdW-DF2 single point on a slab in VASP, with Bader's charges by critic2, 5 runs (48 atoms): 304 to 617 s each on 16 vCPUs (AMD EPYC, Intel Xeon).", "RPBE, BEEF-vdW and r²SCAN+rVV10 single points on a slab in VASP, 5 runs (48 atoms): 1,640 to 3,020 s each on 16 vCPUs (AMD EPYC, Intel Xeon).", "rev-vdW-DF2 test for spin in VASP, 5 runs (48 atoms): 499 to 814 s each on 16 vCPUs (AMD EPYC, Intel Xeon)."]}